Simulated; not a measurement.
{"formula": "V8Al3", "space_group": "C2/m", "property": "altermagnetism and spin splitting", "method": {"name": "r²SCAN", "program": "dft", "known_error": "Its classing of a given order agreed with a second analysis for all 137 antiferromagnets in our tests, so it is as sure as the calculated order and structure."}, "notes": ["These values belong to the calculated collinear order, which may well not be the real one, and another order would have others.", "In the calculated order, spins are opposed in all of the V1–V2 pairs at 2.55 Å and in all of the V1–V1 pairs at 2.57 Å. An element's sites are numbered as they come in the structure. The real crystal's pattern can be another.", "The remaining notes are on the crystal's structure and ground state.", "r²SCAN can give a metal moments that are too large, or that the real one lacks, and can choose the wrong order."], "structure": {"cell": {"a": 27.333, "b": 4.317, "c": 2.573, "beta": 93.36}, "sites": [["V", "4i", 0.0915, 0, 0.5477], ["V", "4i", 0.1842, 0, 0.4681], ["V", "4i", 0.2701, 0, 0.1857], ["V", "4i", 0.4548, 0, 0.4305], ["Al", "2a", 0, 0, 0], ["Al", "4i", 0.3644, 0, 0.9329]], "relaxed_in": "r²SCAN", "starting_structure": "a calculated one from the Alexandria database"}, "values": {"is_altermagnet": false, "largest_spin_moment_within_a_sphere_μB": 0.82}, "ground_state": {"method": "r²SCAN", "program": "dft", "energy_above_hull_meV_per_atom": 105, "magnetic_order": "antiferromagnetic"}, "notes_on_the_results": {"notes": ["It isn't an altermagnet, since a translation takes one spin's atoms to the other's, which makes the two spins' bands the same at every k-point. None of the orders that were searched is one.", "The remaining notes are on the crystal's structure and ground state.", "The crystal's relaxation began in space group Immm with 11 atoms in the primitive cell, and didn't keep that symmetry."]}}